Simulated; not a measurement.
{"formula": "CaGaSb", "space_group": "Pnma", "property": "relaxed structure and formation energy", "method": {"name": "r²SCAN+rVV10", "program": "dft"}, "notes": ["A learned potential took the relaxation's first steps, and DFT finished it. No distortion of lower symmetry was looked for, except any that an order of spins or orbitals brings, so the crystal may be unstable against one.", "The values with spin–orbit coupling rest on a further run, with no atom moved. All the others leave it out.", "The hull is built from a list of measured and predicted phases of these elements, in the same method. Most of those were relaxed by a learned potential and then loosely by DFT, which in a few left the potential's cell as it was.", "The formation energy is relative to fcc Ca, α-Ga and rhombohedral Sb."], "caution": "Some of these results are doubtful; see the notes after them.", "structure": {"cell": {"a": 11.634, "b": 4.244, "c": 6.723}, "sites": [["Ca", "4c", 0.0723, 0.25, 0.254], ["Ga", "4c", 0.1296, 0.25, 0.705], ["Sb", "4c", 0.3213, 0.25, 0.4513]], "relaxed_in": "r²SCAN+rVV10", "before_relaxation": {"source": "a calculated one from the Alexandria database", "space_group": "Pnma", "cell": {"a": 11.726, "b": 4.323, "c": 6.797}, "sites": [["Ca", "4c", 0.0746, 0.25, 0.2498], ["Ga", "4c", 0.1261, 0.25, 0.7041], ["Sb", "4c", 0.3214, 0.25, 0.451]]}}, "values": {"formation_energy_eV_per_atom": -0.666, "energy_above_hull_meV_per_atom": 124, "cohesive_energy_eV_per_atom": 3.35, "band_gap_eV": 0.32, "gap_is_direct": false, "least_direct_gap_eV": 0.63, "density_g_per_cm3": 4.63, "volume_Å3_per_atom": 27.66, "magnetic_order": "none", "formation_energy_with_spin_orbit_eV_per_atom": -0.666, "band_gap_with_spin_orbit_eV": 0.3, "least_direct_gap_with_spin_orbit_eV": 0.61, "dimensions_of_bonding": 3, "is_polar": false, "nearest_neighbours_Å": {"Ga–Sb": 2.75, "Ca–Ga": 3.1}, "neighbours": {"Ca": "3 Ga (1 at 3.10 and 2 at 3.18 Å) and 4 Sb (3 at 3.19 and 1 at 3.23 Å)", "Ga": "3 Sb (2 at 2.75 and 1 at 2.81 Å) and 3 Ca (1 at 3.10 and 2 at 3.18 Å)", "Sb": "3 Ga (2 at 2.75 and 1 at 2.81 Å) and 4 Ca (3 at 3.19 and 1 at 3.23 Å)"}, "lowest_mixture_of_other_formulas": [{"formula": "Ca5Ga2Sb6", "space_group": "Pbam", "share_of_atoms": 0.722, "formation_energy_eV_per_atom": -0.92, "structure_is_from": "the Materials Project"}, {"formula": "CaGa4", "space_group": "I4/mmm", "share_of_atoms": 0.278, "formation_energy_eV_per_atom": -0.43, "structure_is_from": "the Materials Project"}], "energy_above_that_mixture_meV_per_atom": 118}, "notes_on_the_results": {"notes": ["With a gap as narrow as this crystal's, r²SCAN+rVV10 can put the wrong valley lowest, as it does in Ge.", "The crystal lies 124 meV per atom above another structure of this formula, one from Alexandria in space group Cmcm. That structure has a formation energy of −0.790 eV per atom and 27.2 Å³ per atom, and is listed with 6 atoms in its primitive cell. On its own mesh of k-points, that structure's gap is zero in r²SCAN+rVV10.", "No moments survive from a start with parallel spins.", "The band gap is indirect, from a point near k = (0, 0.06, 0.25) to a point near k = (0, 0.49, 0.16). The least direct gap lies at a point near k = (0, 0, 0.28). Here k is in the reciprocal axes of the conventional cell.", "In r²SCAN+rVV10, a gap as narrow as this crystal's is often half the real one, or less."], "on_the_method": {"known_error": "On compounds with a large volume per atom in our tests, it missed measured formation enthalpies by 0.06 eV per atom and volumes by 1.7% on average. Its competing phases and elements may have used any of our builds. Put on one zero, their energies agreed within 0.13 meV per atom in nine of ten, but about one magnetic run in fifty ended in another state."}}, "run_times": {"relaxation_and_ground_state": ["The learned potential PET-MAD, first guess at the structure, which DFT may not use (12 atoms): 12 s on 4 vCPUs (AMD EPYC).", "r²SCAN+rVV10 single point, 3 runs (12 atoms): from 8 s (40 k-points) to 14 s (120 k-points) on 4 vCPUs (AMD EPYC), summing to 36 s.", "r²SCAN+rVV10 relaxation (12 atoms, 60 k-points, 6 steps): 10 s on 16 vCPUs (Intel Xeon).", "r²SCAN+rVV10 single point with band energies, 3 runs (12 atoms, 72 k-points): from 6 s (bands at 36 k-points) to 31 s (bands at 95 k-points) on 16 vCPUs, summing to 43 s.", "r²SCAN+rVV10 single point with band energies, 3 runs (12 atoms, 72 k-points): from 11 s to 12 s (both of those: bands at 10 k-points) on 4 vCPUs (AMD EPYC), summing to 35 s.", "r²SCAN+rVV10+SOC single point with band energies (12 atoms, 40 k-points, bands at 16 k-points): 11 s on 16 vCPUs (AMD EPYC).", "Together these used 23 vCPU-minutes."]}}